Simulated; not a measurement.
{"material": "AuCu₃ on 4H-SiC(0001)", "family": "contacts to silicon carbide", "design": {"semiconductor": "4H-SiC", "face": "(0001)", "contact": "AuCu3"}, "name": "AuCu₃ on 4H-SiC(0001)", "semiconductor": "4H-SiC", "semiconductor_face": "(0001)", "contact": "AuCu3", "contact_structure": "relaxed from COD 9013496", "contact_space_group": "Pm-3m", "spin": "none, so any magnetic order is left out", "terminating_element": null, "segregated_element": null, "method": "Periodic cells of alternating semiconductor and contact, each with two interfaces and its own orientation of the contact, which takes the strain. The learned potential PET-MAD chose each cell's endings and arrangement. Our DFT code then relaxed all but the semiconductor's middle in r²SCAN (PAW, 480 eV). A barrier joins r²SCAN's Fermi level to the bulk's HSE06 band edges through the electrostatic potential in that middle, with spin–orbit coupling in the valence edge. It is the named face's, and the interface energy is the mean of that face's and the opposite one's. The interface energy is against the bulk semiconductor and the strained contact, whose strain energy is the learned potential's, at the chemical potentials given, which are in the middle of any range that is left free, and against the pure element for any added atoms. That with no reservoir has each cell at the potentials that favour it least, of those that the two crystals allow. A relaxation has settled once its forces are under 0.12 eV/Å and the next step promises under 0.03 eV, or once they are under 0.35 eV/Å and two steps have gained under 0.03 eV.", "check_against_measurements": {"summary": "This method failed its comparison with measurements on such contacts. Against 8 published barriers of cleanly laid or reacted contacts on bare 6H-SiC, it was 0.39 eV off (root mean square), and 0.18 eV too high on average. Seven more, on oxygen-covered 3C-SiC, were 0.71 eV too low. Over all 15, the difference between two contacts was 0.51 eV off, which is worse than the 0.41 eV of predicting none, and had the right sign in only 12 of 23 pairs that differ by 0.2 eV or more. Most compounds, and interface energies, are unchecked. The calculated gaps are 0.11 to 0.14 eV under the measured ones in Hara's thesis (Kyoto University). So these values are this method's, and aren't known to be a real contact's.", "properties": {}}, "notes": ["on this polar face the barrier is rough, as the potential's slope in the semiconductor's middle is followed in a straight line to the face", "every interface is clean and at 0 K; the search lets the outer 3 to 4 Å of each crystal mix, which for a reactive metal can take up most or all of the contact, as that may be only 11 Å thick", "the search is short and can miss the lowest arrangement, and the barriers have no image lowering or band bending", "the k-mesh is shifted to leave out the zone's centre, so states at a band's very edge aren't sampled; a negative barrier means that the Fermi level lies in the band, and its size is rough", "VASP supplied the band edges' small steps from the k-mesh to the true extrema, and the spin–orbit shift", "the search could add or remove outer atoms, so the element that meets the contact needn't be the one that usually ends this face"], "electron_barrier_eV": 1.67, "hole_barrier_eV": 1.46, "hse06_band_gap_eV": 3.14, "interface_energy_J_per_m2": 1.64, "interface_energy_with_no_reservoir_J_per_m2": 2.01, "values_are": "means over the cells", "cells_without_a_result": 0, "barrier_standard_error_eV": 0.19, "barrier_standard_error_is": "from the 0.27 eV by which such a contact's cells usually scatter", "chemical_potentials_against_the_elements_eV": {"Si": -0.36, "C": -0.36, "Au": -0.08, "Cu": -0.03}, "cells": [{"contact_face": "(111)", "contact_strains_percent": [0.9, 0.9], "area_angstrom2": 24.6, "formula": "C27Au8Cu19Si30", "electron_barrier_eV": 1.66, "hole_barrier_eV": 1.47, "interface_energy_J_per_m2": 1.63, "rough_electron_barrier_at_the_opposite_face_eV": 1.08, "k_mesh": [6, 6, 1], "largest_force_eV_per_angstrom": 0.091, "relaxation_settled": true, "thickest_mixed_layer_angstrom": 0.0, "contact_atoms": 27, "contact_atoms_over_3.6_angstrom_from_the_semiconductors": 20, "structure_from_the_learned_potential": {"lattice_angstrom": [[0.0, 5.327, 0.0], [-4.614, -2.664, 0.0], [0.391, -0.673, 39.576]], "species": ["Cu", "Cu", "Cu", "Au", "Au", "Cu", "Cu", "Si", "Si", "Si", "C", "C", "C", "Si", "Si", "Si", "C", "C", "C", "Si", "Si", "Si", "C", "C", "C", "Si", "Si", "Si", "C", "C", "C", "Si", "Si", "Si", "C", "C", "C", "Si", "Si", "Si", "C", "C", "C", "Si", "Si", "Si", "C", "C", "C", "Si", "Si", "Si", "C", "C", "C", "Si", "Si", "Si", "C", "C", "C", "Si", "Si", "Si", "Cu", "Cu", "Au", "Au", "Cu", "Au", "Cu", "Cu", "Cu", "Cu", "Cu", "Au", "Cu", "Cu", "Cu", "Au", "Cu", "Cu", "Cu", "Au"], "cartesian_positions_angstrom": [[-2.123, 2.957, -15.973], [-4.476, 1.814, -15.975], [-4.58, -0.99, -15.944], [-2.29, 0.265, -15.911], [-3.458, 3.293, -13.825], [-4.272, 0.616, -13.801], [-1.506, 1.336, -13.734], [-2.744, -0.141, -12.267], [-1.497, 3.028, -12.245], [-0.364, 5.103, -12.236], [-3.068, -0.008, -10.396], [-0.015, 5.317, -10.392], [-1.54, 2.674, -10.386], [-4.615, -0.891, -9.79], [-3.079, 1.772, -9.787], [-1.544, 4.437, -9.713], [-3.077, 1.774, -7.894], [-4.614, -0.89, -7.896], [-1.539, 4.438, -7.85], [-4.61, 0.883, -7.241], [-1.538, 0.892, -7.241], [-3.081, 3.547, -7.24], [-1.538, 0.891, -5.351], [-3.078, -1.778, -5.351], [-4.611, 0.886, -5.352], [-4.614, -0.889, -4.72], [-1.538, 4.439, -4.725], [-3.076, 1.775, -4.72], [-4.614, -0.888, -2.836], [-1.538, 4.44, -2.836], [-3.076, 1.776, -2.836], [-3.076, 0.0, -2.205], [0.0, 0.0, -2.205], [-1.538, 2.664, -2.205], [-3.076, 0.0, -0.312], [0.0, 0.0, -0.312], [-1.538, 2.664, -0.312], [-4.614, -0.888, 0.312], [-1.538, 4.44, 0.312], [-3.076, 1.776, 0.312], [-4.614, -0.888, 2.199], [-1.538, 4.44, 2.199], [-3.076, 1.776, 2.199], [-1.538, 0.888, 2.83], [-3.076, -1.776, 2.83], [-4.614, 0.888, 2.83], [-1.536, 0.889, 4.727], [-3.074, -1.776, 4.727], [-4.614, 0.89, 4.727], [-4.611, -0.886, 5.347], [-1.539, 4.441, 5.35], [-3.075, 1.775, 5.35], [-4.61, -0.884, 7.238], [-1.54, 4.442, 7.245], [-3.075, 1.775, 7.244], [-1.533, 2.663, 7.863], [-4.613, 2.671, 7.862], [-3.079, -0.0, 7.88], [-4.614, -2.655, 9.755], [-1.532, 2.66, 9.757], [-3.08, 0.0, 9.807], [-3.076, 1.795, 10.392], [-1.522, 4.434, 10.389], [-0.018, 1.766, 10.472], [-3.501, -0.337, 12.693], [-0.996, 1.109, 12.745], [-1.177, 3.879, 12.762], [-3.317, 2.256, 12.805], [-2.571, 0.968, 14.994], [-0.275, 2.325, 15.03], [-2.621, 3.62, 15.055], [-0.225, 5.002, 15.063], [-1.818, 2.319, 17.181], [-4.124, -1.666, 17.192], [-4.117, 0.986, 17.181], [-1.812, -0.34, 17.174], [-3.342, -0.343, 19.326], [-1.052, 3.656, 19.323], [-1.044, 1.0, 19.331], [-3.361, 2.317, 19.336], [-0.314, 5.004, 21.488], [-2.562, 0.985, 21.478], [-2.592, 3.632, 21.48], [-0.252, 2.347, 21.47]]}, "structure_relaxed_in_r2scan": {"lattice_angstrom": [[0.0, 5.327, 0.0], [-4.614, -2.664, 0.0], [0.39, -0.711, 39.541]], "species": ["Cu", "Cu", "Cu", "Au", "Au", "Cu", "Cu", "Si", "Si", "Si", "C", "C", "C", "Si", "Si", "Si", "C", "C", "C", "Si", "Si", "Si", "C", "C", "C", "Si", "Si", "Si", "C", "C", "C", "Si", "Si", "Si", "C", "C", "C", "Si", "Si", "Si", "C", "C", "C", "Si", "Si", "Si", "C", "C", "C", "Si", "Si", "Si", "C", "C", "C", "Si", "Si", "Si", "C", "C", "C", "Si", "Si", "Si", "Cu", "Cu", "Au", "Au", "Cu", "Au", "Cu", "Cu", "Cu", "Cu", "Cu", "Au", "Cu", "Cu", "Cu", "Au", "Cu", "Cu", "Cu", "Au"], "cartesian_positions_angstrom": [[-2.123, 2.947, -15.973], [-4.501, 1.826, -15.96], [-4.604, -0.999, -15.959], [-2.325, 0.261, -15.902], [-3.449, 3.293, -13.832], [-4.26, 0.609, -13.798], [-1.508, 1.338, -13.722], [-2.744, -0.135, -12.258], [-1.486, 3.04, -12.246], [-0.362, 5.111, -12.238], [-3.062, -0.012, -10.388], [-0.017, 5.316, -10.389], [-1.539, 2.678, -10.385], [-4.614, -0.891, -9.794], [-3.077, 1.773, -9.795], [-1.54, 4.436, -9.709], [-3.074, 1.775, -7.892], [-4.612, -0.89, -7.892], [-1.536, 4.438, -7.844], [-4.607, 0.883, -7.244], [-1.537, 0.894, -7.244], [-3.08, 3.547, -7.243], [-1.537, 0.892, -5.35], [-3.078, -1.778, -5.35], [-4.609, 0.886, -5.35], [-4.613, -0.888, -4.722], [-1.537, 4.44, -4.727], [-3.075, 1.776, -4.722], [-4.614, -0.888, -2.836], [-1.538, 4.44, -2.836], [-3.076, 1.776, -2.836], [-3.076, 0.0, -2.205], [0.0, 0.0, -2.205], [-1.538, 2.664, -2.205], [-3.076, 0.0, -0.312], [0.0, 0.0, -0.312], [-1.538, 2.664, -0.312], [-4.614, -0.888, 0.312], [-1.538, 4.44, 0.312], [-3.076, 1.776, 0.312], [-4.614, -0.888, 2.199], [-1.538, 4.44, 2.199], [-3.076, 1.776, 2.199], [-1.538, 0.888, 2.83], [-3.076, -1.776, 2.83], [-4.614, 0.888, 2.83], [-1.536, 0.888, 4.722], [-3.075, -1.778, 4.722], [-4.613, 0.888, 4.722], [-4.61, -0.888, 5.353], [-1.538, 4.439, 5.354], [-3.074, 1.773, 5.354], [-4.609, -0.89, 7.237], [-1.539, 4.438, 7.24], [-3.074, 1.77, 7.241], [-1.534, 2.658, 7.871], [-4.613, 2.664, 7.872], [-3.076, -0.005, 7.89], [-4.612, -2.666, 9.757], [-1.533, 2.657, 9.757], [-3.073, -0.004, 9.808], [-3.071, 1.789, 10.418], [-1.52, 4.427, 10.407], [-0.016, 1.758, 10.466], [-3.508, -0.317, 12.661], [-0.978, 1.163, 12.711], [-1.181, 3.92, 12.769], [-3.313, 2.274, 12.805], [-2.567, 0.977, 14.989], [-0.272, 2.345, 15.016], [-2.621, 3.621, 15.055], [-0.22, 5.02, 15.064], [-1.823, 2.319, 17.166], [-4.126, -1.651, 17.181], [-4.113, 0.997, 17.167], [-1.815, -0.335, 17.164], [-3.339, -0.347, 19.32], [-1.058, 3.651, 19.296], [-1.047, 0.998, 19.316], [-3.366, 2.317, 19.315], [-0.334, 4.986, 21.462], [-2.575, 0.975, 21.452], [-2.611, 3.6, 21.466], [-0.266, 2.342, 21.446]]}}, {"contact_face": "(100)", "contact_strains_percent": [0.9, -2.9], "area_angstrom2": 41.0, "formula": "C45Au12Cu35Si50", "electron_barrier_eV": 1.68, "hole_barrier_eV": 1.45, "interface_energy_J_per_m2": 1.65, "rough_electron_barrier_at_the_opposite_face_eV": 1.22, "k_mesh": [6, 4, 1], "largest_force_eV_per_angstrom": 0.066, "relaxation_settled": true, "thickest_mixed_layer_angstrom": 0.0, "contact_atoms": 47, "contact_atoms_over_3.6_angstrom_from_the_semiconductors": 31, "structure_from_the_learned_potential": {"lattice_angstrom": [[0.0, 5.327, 0.0], [-7.689, -2.664, 0.0], [1.065, -0.673, 39.835]], "species": ["Cu", "Cu", "Cu", "Au", "Au", "Au", "Cu", "Cu", "Cu", "Cu", "Cu", "Si", "Si", "Si", "Si", "Si", "C", "C", "C", "C", "C", "Si", "Si", "Si", "Si", "Si", "C", "C", "C", "C", "C", "Si", "Si", "Si", "Si", "Si", "C", "C", "C", "C", "C", "Si", "Si", "Si", "Si", "Si", "C", "C", "C", "C", "C", "Si", "Si", "Si", "Si", "Si", "C", "C", "C", "C", "C", "Si", "Si", "Si", "Si", "Si", "C", "C", "C", "C", "C", "Si", "Si", "Si", "Si", "Si", "C", "C", "C", "C", "C", "Si", "Si", "Si", "Si", "Si", "C", "C", "C", "C", "C", "Si", "Si", "Si", "Si", "Si", "C", "C", "C", "C", "C", "Si", "Si", "Si", "Si", "Si", "Au", "Au", "Au", "Cu", "Cu", "Cu", "Cu", "Cu", "Cu", "Cu", "Cu", "Cu", "Cu", "Au", "Cu", "Au", "Cu", "Au", "Cu", "Cu", "Cu", "Cu", "Cu", "Cu", "Cu", "Au", "Cu", "Au", "Cu", "Au", "Cu", "Cu", "Cu", "Cu", "Cu", "Cu"], "cartesian_positions_angstrom": [[-6.198, 2.29, -15.895], [-1.079, 2.422, -15.622], [-3.616, -0.245, -15.616], [-1.032, -0.24, -15.628], [-3.668, 2.424, -15.614], [-6.194, -0.314, -15.58], [-2.402, 3.711, -13.702], [-2.243, 1.052, -13.694], [-6.122, -2.078, -13.707], [-7.472, 1.138, -13.667], [-4.874, 1.101, -13.657], [-0.223, 0.31, -12.298], [-4.354, 2.933, -12.294], [-6.179, -0.26, -12.252], [-3.497, -0.15, -12.228], [-1.135, 2.524, -12.23], [-0.026, 0.011, -10.413], [-4.588, 2.67, -10.41], [-3.112, 0.001, -10.381], [-1.507, 2.666, -10.379], [-6.156, -0.029, -10.363], [-6.153, 1.773, -9.827], [-1.552, 4.443, -9.782], [-3.064, 1.777, -9.778], [-4.623, -0.899, -9.719], [-7.687, -0.898, -9.716], [-6.152, 1.778, -7.915], [-1.543, 4.44, -7.89], [-3.073, 1.776, -7.887], [-4.617, -0.895, -7.852], [-7.69, -0.894, -7.85], [-7.688, 0.892, -7.249], [-4.617, 0.891, -7.249], [-3.073, 3.548, -7.237], [-1.543, 0.884, -7.236], [-6.153, -1.786, -7.231], [-1.54, 0.886, -5.348], [-6.152, -1.781, -5.346], [-7.688, 0.89, -5.356], [-3.073, 3.55, -5.349], [-4.615, 0.89, -5.355], [-7.69, -0.888, -4.725], [-4.614, -0.889, -4.725], [-6.152, 1.774, -4.721], [-1.537, 4.439, -4.722], [-3.077, 1.775, -4.722], [-7.69, -0.888, -2.836], [-4.614, -0.888, -2.836], [-6.152, 1.776, -2.836], [-1.538, 4.44, -2.836], [-3.076, 1.776, -2.836], [-6.152, 0.0, -2.205], [-3.076, 0.0, -2.205], [-4.614, 2.664, -2.205], [0.0, 0.0, -2.205], [-1.538, 2.664, -2.205], [-6.152, 0.0, -0.312], [-3.076, 0.0, -0.312], [-4.614, 2.664, -0.312], [0.0, 0.0, -0.312], [-1.538, 2.664, -0.312], [-7.69, -0.888, 0.312], [-4.614, -0.888, 0.312], [-6.152, 1.776, 0.312], [-1.538, 4.44, 0.312], [-3.076, 1.776, 0.312], [-7.69, -0.888, 2.199], [-4.614, -0.888, 2.199], [-6.152, 1.776, 2.199], [-1.538, 4.44, 2.199], [-3.076, 1.776, 2.199], [-1.538, 0.888, 2.83], [-6.152, -1.776, 2.83], [-7.69, 0.888, 2.83], [-3.076, 3.552, 2.83], [-4.614, 0.888, 2.83], [-1.538, 0.89, 4.726], [-6.149, -1.774, 4.726], [-7.689, 0.891, 4.725], [-3.076, 3.551, 4.728], [-4.613, 0.888, 4.728], [-7.689, -0.885, 5.345], [-4.612, -0.888, 5.354], [-6.15, 1.778, 5.348], [-1.539, 4.442, 5.348], [-3.076, 1.775, 5.354], [-7.688, -0.884, 7.231], [-6.15, 1.778, 7.238], [-1.537, 4.442, 7.239], [-4.612, -0.89, 7.25], [-3.076, 1.773, 7.25], [-7.688, 2.669, 7.86], [-6.154, 0.004, 7.865], [-1.533, 2.667, 7.865], [-4.617, 2.658, 7.877], [-3.071, -0.006, 7.878], [-7.69, -2.656, 9.753], [-1.531, 2.667, 9.76], [-6.16, 0.004, 9.76], [-4.618, 2.649, 9.794], [-3.074, -0.014, 9.796], [-4.632, -0.891, 10.4], [-3.058, 1.773, 10.4], [-7.69, -0.886, 10.41], [-6.175, 1.762, 10.441], [-1.514, 4.425, 10.441], [-7.693, 1.678, 12.672], [-2.606, 1.727, 12.794], [-5.093, -0.938, 12.792], [-2.538, 4.386, 12.813], [-5.162, 1.72, 12.816], [-7.696, -0.971, 12.814], [-6.422, 3.038, 14.684], [-1.274, 0.372, 14.684], [-6.421, 0.375, 14.695], [-1.274, 3.043, 14.695], [-3.85, 3.046, 14.726], [-3.847, 0.384, 14.726], [-7.691, -0.955, 16.589], [-7.691, 1.71, 16.603], [-5.13, 1.71, 16.608], [-5.133, -0.954, 16.607], [-2.563, 4.376, 16.608], [-2.558, 1.711, 16.601], [-1.284, 0.384, 18.5], [-6.414, 3.04, 18.501], [-6.413, 0.379, 18.505], [-3.847, 0.383, 18.501], [-3.845, 3.036, 18.498], [-1.284, 3.045, 18.501], [-7.698, -0.948, 20.398], [-7.693, 1.718, 20.407], [-5.128, 1.7, 20.425], [-5.126, -0.966, 20.388], [-2.559, 4.379, 20.397], [-2.564, 1.718, 20.408], [-1.273, 0.415, 22.327], [-6.418, 3.066, 22.302], [-6.444, 0.324, 22.281], [-3.814, 0.326, 22.285], [-3.841, 3.063, 22.306], [-1.302, 3.077, 22.326]]}, "structure_relaxed_in_r2scan": {"lattice_angstrom": [[0.0, 5.327, 0.0], [-7.689, -2.664, 0.0], [1.045, -0.689, 39.884]], "species": ["Cu", "Cu", "Cu", "Au", "Au", "Au", "Cu", "Cu", "Cu", "Cu", "Cu", "Si", "Si", "Si", "Si", "Si", "C", "C", "C", "C", "C", "Si", "Si", "Si", "Si", "Si", "C", "C", "C", "C", "C", "Si", "Si", "Si", "Si", "Si", "C", "C", "C", "C", "C", "Si", "Si", "Si", "Si", "Si", "C", "C", "C", "C", "C", "Si", "Si", "Si", "Si", "Si", "C", "C", "C", "C", "C", "Si", "Si", "Si", "Si", "Si", "C", "C", "C", "C", "C", "Si", "Si", "Si", "Si", "Si", "C", "C", "C", "C", "C", "Si", "Si", "Si", "Si", "Si", "C", "C", "C", "C", "C", "Si", "Si", "Si", "Si", "Si", "C", "C", "C", "C", "C", "Si", "Si", "Si", "Si", "Si", "Au", "Au", "Au", "Cu", "Cu", "Cu", "Cu", "Cu", "Cu", "Cu", "Cu", "Cu", "Cu", "Au", "Cu", "Au", "Cu", "Au", "Cu", "Cu", "Cu", "Cu", "Cu", "Cu", "Cu", "Au", "Cu", "Au", "Cu", "Au", "Cu", "Cu", "Cu", "Cu", "Cu", "Cu"], "cartesian_positions_angstrom": [[-6.184, 2.304, -15.908], [-1.075, 2.435, -15.637], [-3.595, -0.234, -15.63], [-1.015, -0.23, -15.668], [-3.663, 2.433, -15.657], [-6.178, -0.291, -15.608], [-2.398, 3.691, -13.719], [-2.239, 1.027, -13.71], [-6.132, -2.066, -13.718], [-7.48, 1.153, -13.673], [-4.857, 1.131, -13.666], [-0.191, 0.322, -12.272], [-4.392, 2.953, -12.27], [-6.17, -0.232, -12.258], [-3.49, -0.169, -12.229], [-1.156, 2.513, -12.228], [-0.024, 0.008, -10.404], [-4.595, 2.666, -10.4], [-3.113, -0.007, -10.378], [-1.514, 2.658, -10.374], [-6.158, -0.032, -10.364], [-6.155, 1.766, -9.82], [-1.554, 4.436, -9.782], [-3.069, 1.77, -9.777], [-4.624, -0.9, -9.715], [-7.69, -0.897, -9.713], [-6.153, 1.776, -7.905], [-1.544, 4.438, -7.885], [-3.074, 1.774, -7.882], [-4.619, -0.895, -7.847], [-7.69, -0.895, -7.846], [-7.69, 0.891, -7.249], [-4.617, 0.89, -7.248], [-3.074, 3.546, -7.239], [-1.544, 0.882, -7.238], [-6.154, -1.787, -7.231], [-1.542, 0.886, -5.347], [-6.153, -1.781, -5.342], [-7.689, 0.891, -5.353], [-3.074, 3.549, -5.348], [-4.617, 0.89, -5.352], [-7.691, -0.888, -4.725], [-4.613, -0.888, -4.725], [-6.152, 1.775, -4.72], [-1.538, 4.439, -4.722], [-3.078, 1.775, -4.722], [-7.69, -0.888, -2.836], [-4.614, -0.888, -2.836], [-6.152, 1.776, -2.836], [-1.538, 4.44, -2.836], [-3.076, 1.776, -2.836], [-6.152, 0.0, -2.205], [-3.076, 0.0, -2.205], [-4.614, 2.664, -2.205], [0.0, 0.0, -2.205], [-1.538, 2.664, -2.205], [-6.152, 0.0, -0.312], [-3.076, 0.0, -0.312], [-4.614, 2.664, -0.312], [0.0, 0.0, -0.312], [-1.538, 2.664, -0.312], [-7.69, -0.888, 0.312], [-4.614, -0.888, 0.312], [-6.152, 1.776, 0.312], [-1.538, 4.44, 0.312], [-3.076, 1.776, 0.312], [-7.69, -0.888, 2.199], [-4.614, -0.888, 2.199], [-6.152, 1.776, 2.199], [-1.538, 4.44, 2.199], [-3.076, 1.776, 2.199], [-1.538, 0.888, 2.83], [-6.152, -1.776, 2.83], [-7.69, 0.888, 2.83], [-3.076, 3.552, 2.83], [-4.614, 0.888, 2.83], [-1.538, 0.89, 4.722], [-6.149, -1.774, 4.722], [-7.688, 0.892, 4.721], [-3.075, 3.551, 4.724], [-4.612, 0.887, 4.725], [-7.688, -0.884, 5.346], [-4.611, -0.889, 5.357], [-6.149, 1.779, 5.351], [-1.538, 4.442, 5.351], [-3.076, 1.775, 5.357], [-7.688, -0.881, 7.225], [-6.15, 1.78, 7.236], [-1.536, 4.444, 7.236], [-4.611, -0.89, 7.249], [-3.075, 1.774, 7.249], [-7.688, 2.674, 7.863], [-6.154, 0.005, 7.869], [-1.532, 2.669, 7.869], [-4.616, 2.659, 7.887], [-3.07, -0.005, 7.887], [-7.689, -2.651, 9.749], [-1.53, 2.665, 9.755], [-6.157, -0.0, 9.755], [-4.619, 2.65, 9.802], [-3.069, -0.013, 9.8], [-4.629, -0.892, 10.408], [-3.058, 1.773, 10.412], [-7.69, -0.887, 10.423], [-6.184, 1.756, 10.441], [-1.506, 4.421, 10.442], [-7.693, 1.655, 12.651], [-2.612, 1.713, 12.777], [-5.088, -0.933, 12.774], [-2.525, 4.38, 12.787], [-5.172, 1.722, 12.786], [-7.693, -0.986, 12.796], [-6.423, 3.037, 14.66], [-1.276, 0.366, 14.661], [-6.418, 0.377, 14.682], [-1.274, 3.035, 14.676], [-3.848, 3.048, 14.701], [-3.849, 0.384, 14.708], [-7.691, -0.957, 16.578], [-7.692, 1.708, 16.584], [-5.13, 1.71, 16.588], [-5.136, -0.955, 16.59], [-2.566, 4.377, 16.589], [-2.558, 1.71, 16.581], [-1.287, 0.386, 18.49], [-6.417, 3.037, 18.491], [-6.415, 0.381, 18.491], [-3.846, 0.384, 18.489], [-3.843, 3.035, 18.485], [-1.282, 3.044, 18.489], [-7.7, -0.947, 20.396], [-7.694, 1.719, 20.409], [-5.133, 1.699, 20.437], [-5.127, -0.963, 20.374], [-2.561, 4.38, 20.402], [-2.57, 1.716, 20.405], [-1.272, 0.418, 22.334], [-6.419, 3.079, 22.309], [-6.447, 0.321, 22.286], [-3.819, 0.323, 22.288], [-3.849, 3.068, 22.31], [-1.308, 3.074, 22.329]]}}], "notes_on_the_results": {"notes": ["the search could add or remove atoms at the chemical potentials given, as if from a reservoir, and the interface energy includes what that gained; had the two crystals been their only source, with pure elements left over, the same cells would give 2.01 J/m², or less if those elements reacted in turn"]}, "run_times": ["structure search with the learned potential PET-MAD, 2 runs (84 to 142 atoms): 342 to 509 s each on 16 vCPUs (AMD EPYC, Intel Xeon).", "r²SCAN relaxation in our DFT code, 2 runs (84 to 142 atoms): 98 to 166 s each on 16 vCPUs (AMD EPYC).", "r²SCAN single point in our DFT code (84 atoms): 224 s on 16 vCPUs (AMD EPYC).", "r²SCAN single point in our DFT code (142 atoms): 210 s on 16 vCPUs (AMD EPYC)."]}